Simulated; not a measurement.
{"formula": "Ir3B2", "space_group": "Imma", "property": "surface energy and work function", "of": {"face": "(0 1 1)", "termination": "half a plane of Ir, with IrB at 0.93 Å beneath it as cut"}, "method": {"name": "r²SCAN on a slab", "program": "dft", "known_error": "In our r²SCAN tests, work functions were 0.2 eV too low on average and up to 0.7 (37 faces of 16 crystals), and five elements' mean surface energies within 21% of measurement; compounds' are untested."}, "notes": ["The surface stress is rough: in our test on one face of a metal, it went from 0.8 to 1.9 N/m with the mesh and the thickness.", "The cut leaves half of one plane on each side, and a face that ends in a whole plane can have very different values.", "The cut breaks 27.2 Ir–Ir (2.83 to 2.86 Å) and 22.7 Ir–B (2.06 to 2.32 Å) bonds per nm², for the two new faces together.", "The slab is bare and stoichiometric. A learned potential (PET-OMat) chose its cut and starting positions, from which r²SCAN relaxed it. A reconstruction may have been missed, and no other thickness was tried.", "The values leave out spin–orbit coupling."], "values": {"surface_energy_J_per_m2": 2.69, "work_function_eV": 4.95, "tensile_surface_stress_averaged_over_directions_N_per_m": 3.3, "outer_atoms_move_out_from_slab_middle_A": {"Ir": -0.35}}, "structure": {"cell": {"a": 2.83, "b": 5.715, "c": 14.48}, "sites": [["Ir", "4a", 0, 0, 0], ["Ir", "8h", 0, 0.0026, 0.3287], ["B", "4e", 0, 0.25, 0.4322], ["B", "4e", 0, 0.25, 0.8739]], "relaxed_in": "r²SCAN", "starting_structure": "a guess, made by putting other elements into another crystal's structure, and relaxing or resizing it with learned potentials", "slab": {"atoms": 60, "thickness_A": 15.9, "surface_cell": {"a": 5.66, "b": 7.91, "gamma": 79.7}}}, "ground_state": {"method": "r²SCAN", "program": "dft", "energy_above_hull_meV_per_atom": 2, "magnetic_order": "none"}, "notes_on_the_results": {"notes": ["Another cut of this face gives 2.76 J/m², as the mean of its two sides.", "Another cut of this face gives 2.65 J/m², as the mean of its two sides."]}, "run_times": {"this_property": ["The learned potential PET-OMat, first guess at the structure, which DFT may not use (10 atoms): 12 s on 4 vCPUs (AMD EPYC).", "The learned potential PET-OMat, screening and relaxations of candidate slabs, 3 runs (at most 112 atoms): from 57 s (1 face) to 5.3 min (15 faces) on 16 vCPUs (AMD EPYC), summing to 8.0 min.", "r²SCAN relaxation in a fixed cell, 5 runs (cell with vacuum): from 14 s (20 atoms, 91 k-points, 4 steps) to 95 s (60 atoms, 35 k-points, 6 steps) on 16 vCPUs (AMD EPYC), summing to 5.4 min.", "r²SCAN single point, 9 runs: from 18 s (20 atoms, 200 k-points, cell with vacuum) to 1.9 min (60 atoms, 70 k-points, cell with vacuum) on 16 vCPUs (AMD EPYC), summing to 8.8 min.", "Together these used 5.9 vCPU-hours.", "These runs were for 5 cuts of its faces together."]}}